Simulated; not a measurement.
{"formula": "MnGeAs2", "space_group": "I-42d", "property": "relaxed structure and ground state", "method": {"name": "vdW-DF-cx", "program": "VASP 6.6.1", "in_general": "The crystal is relaxed with density functional theory in VASP, a plane-wave PAW code, using vdW-DF-cx, a nonlocal van der Waals functional, with spin. DFT starts from a learned potential's guess (PET-MAD or PET-OMat) where that lies near the starting structure, and from the starting structure too where the guess goes far. A few collinear magnetic orders are tried wherever a moment survives, and the relaxation keeps the starting symmetry unless such an order lowers it. All this is at 0 K, for perfectly ordered crystals, without zero-point energy, spin–orbit coupling or a Hubbard U. VASP gives the energies, forces and stresses, and our own optimiser moves the atoms and the cell, with the stress corrected for the finite cutoff.", "caveats": ["This functional's exchange is a GGA's, which makes a magnetic insulator's gap far too narrow, or closes it. In our test rev-vdW-DF2 gave NiCl₂ 1.0 eV, where HSE06 gave 4.2."]}, "notes": ["This functional's exchange is a GGA's, which makes a magnetic insulator's gap far too narrow, or closes it. In our test rev-vdW-DF2 gave NiCl₂ 1.0 eV, where HSE06 gave 4.2."], "values": {"volume_Å3_per_atom": 22.7, "density_g_per_cm3": 5.07, "formation_energy_eV_per_atom": 0.071, "band_gap_eV": 0.51, "least_direct_gap_eV": 0.76, "magnetic_order": "antiferromagnetic", "net_spin_moment_μB_per_formula_unit": 0.0, "largest_atomic_spin_moment_μB": 3.66}, "structure": {"cell": {"a": 5.761, "c": 10.946}, "sites": [["Mn", "4a", 0, 0, 0], ["Ge", "4b", 0, 0, 0.5], ["As", "8d", 0.2521, 0.25, 0.125]], "relaxed_in": "vdW-DF-cx", "starting_structure": "a calculated one from the Alexandria database", "before_relaxation": {"space_group": "I-42d", "cell": {"a": 5.791, "c": 11.388}, "sites": [["Mn", "4a", 0, 0, 0], ["Ge", "4b", 0, 0, 0.5], ["As", "8d", 0.2445, 0.25, 0.125]]}}, "notes_on_the_results": {"notes": ["Relaxed MnGeAs₂: space group I-42d, 8 atoms in the primitive cell, 22.70 Å³ per atom, 5.07 g/cm³", "Neighbours: Mn has 4 As at 2.46 Å [MnAs₄ tetrahedron]. Ge has 4 As at 2.45 Å [GeAs₄ tetrahedron]. As has 2 Ge at 2.45 Å and 2 Mn at 2.46 Å. The shortest Mn–Mn distance is 3.97 Å, Mn–Ge 3.97 Å and Ge–Ge 3.97 Å.", "Formation energy: 0.071 eV per atom, from antiferromagnetic fcc Mn (space group Fm-3m, not its usual form), Ge (space group Fd-3m) and grey As (space group R-3m).", "Magnetism: antiferromagnetic, with no net moment. Spins are opposed in all of the Mn–Mn pairs at 3.97 Å and in none at 5.76 Å. The spins form alternating (001) layers, 2.7 Å apart. The moments within atomic spheres, whose radii are about 0.4 of each atom's shortest bond and so grow with it, are Mn ±3.66 μB.", "This is the lowest state found from six collinear starts. On the structure relaxed from parallel spins, rougher runs with fewer k-points give the states these energies in meV per Mn, by the share of Mn–Mn pairs that are opposed: this order (all at 3.99 Å and none at 5.71 Å), −149; 3/4 at 3.99 Å and half at 5.71 Å, −110; half at 3.99 Å and none at 5.71 Å, −52; half at 3.99 Å and all at 5.71 Å, −48; parallel, 0. With each relaxed and with the full k-points, this state lies 179 meV per Mn below parallel spins. The list leaves out further states, from −35 up. In the list, the states at −110, −52, −48 and 0 are metals.", "Band gap (vdW-DF-cx): 0.51 eV, indirect, from Γ to the zone-boundary point k = (0, 0, 1). The least direct gap is 0.76 eV, at a point near k = (0, 0, 0.33). Here k is in the reciprocal axes of the conventional cell."]}, "run_times": {"this_calculation": ["The learned potential PET-OMat, first guess at the structure, which DFT may not use (8 atoms): 14 s on 4 vCPUs (AMD EPYC).", "VASP, vdW-DF-cx single point, 6 runs (8 atoms, spin-polarised): from 64 s (32 k-points, light settings) to 3.1 min (245 k-points) on 16 vCPUs, summing to 12 min.", "VASP, vdW-DF-cx single point, 4 runs (16 atoms, 64 k-points, spin-polarised, light settings): 2.7 to 4.8 min each on 32 vCPUs, summing to 15 min.", "The learned potential PET-OMat, finite-difference Hessian to precondition DFT's relaxation, 3 runs (8 atoms): 7 to 8 s each on 4 vCPUs (AMD EPYC), summing to 22 s.", "VASP, vdW-DF-cx relaxation, 3 runs (8 atoms, spin-polarised): from 8.4 min (75 k-points, 6 steps) to 16 min (5×5×5 k-mesh, 7 steps) on 16 vCPUs, summing to 36 min.", "VASP, vdW-DF-cx single point with band energies (8 atoms, 5×5×5 k-mesh, bands at 110 k-points, spin-polarised): 6.5 min on 16 vCPUs (AMD EPYC).", "Together these used 22 vCPU-hours."]}}